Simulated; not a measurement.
{"formula": "Sm3MnAlS7", "space_group": "P6_3", "property": "surface energy and band edges", "of": {"face": "(0 0 0 1)", "terminations": ["S (out of 4 S), with Mn at 0.16 Å and 3 Sm at 1.33 Å beneath it as cut", "Al, with 3 S (out of 4 S) at 0.93 Å and 3 S at 2.14 Å beneath it as cut"]}, "method": {"name": "r²SCAN on a slab", "program": "our DFT code"}, "notes": ["The cut isn't flat, but goes round some atoms.", "The slab's two sides differ, so its energy and stress are their means, and any pair of numbers is in the order of the terminations.", "The slab is bare and stoichiometric. A learned potential (PET-OMat) chose its cut.", "The remaining notes are on the crystal's structure and ground state.", "Sm is calculated as trivalent, with its 4f electrons held in the core, so their moment and levels are left out. Its PAW file is pslibrary's, regenerated with an added f projector that was set by agreement with VASP.", "Sm's empty 4f level may really lie below the conduction band, and narrow the gap.", "r²SCAN can choose the wrong magnetic order, or give one to a crystal that really has none."], "caution": "Some of these results are doubtful; see the notes after them.", "structure": {"cell": {"a": 9.856, "c": 6.156}, "sites": [["Sm", "6c", 0.15, 0.3784, 0], ["Mn", "2a", 0, 0, 0.3104], ["Al", "2b", "1/3", "2/3", 0.4221], ["S", "2b", "1/3", "2/3", 0.784], ["S", "6c", 0.0954, 0.5745, 0.2715], ["S", "6c", 0.0991, 0.2397, 0.5751]], "relaxed_in": "r²SCAN", "starting_structure": "a calculated one from the Materials Project", "slab": {"atoms": 72, "thickness_A": 18.5, "surface_cell": {"a": 9.86, "b": 9.86, "gamma": 120.0}}}, "values": {"mean_surface_energy_J_per_m2": null, "ionisation_energy_eV": null, "electron_affinity_eV": null}, "ground_state": {"method": "r²SCAN", "program": "our DFT code", "energy_above_hull_meV_per_atom": 0, "magnetic_order_without_4f_moments": "antiferromagnetic"}, "notes_on_the_results": {"notes": ["Those differ slightly, which adds to the error of any difference between the runs, and can by itself fail a check.", "As cut, the slab has an electric field inside, from a polar cut or from charge that passes between its sides, and it wasn't relaxed. Another termination of this face needn't have one. Such a field tilts a slab's levels, and makes its energy depend on its thickness. So its figures are unreliable, and none is given as a value.", "The cut breaks 7.1 Sm–S (2.88 to 3.03 Å), 3.6 Mn–S (2.52 Å) and 2.4 Al–S (2.23 Å) bonds per nm², besides 3.6 Sm–S (3.74 Å) and 1.2 Mn–Mn (3.08 Å) contacts, for the two new faces together.", "The remaining notes are on the crystal's structure and ground state.", "Without a U, the gap in r²SCAN of a compound with moments on an open d shell can be several times too narrow."], "on_the_method": {"known_error": "None applies, since it gives no value."}}, "run_times": {"this_property": ["The learned potential PET-OMat, first guess at the structure, which DFT may not use (24 atoms): 12 s on 4 vCPUs (Intel Xeon).", "The learned potential PET-OMat, screening and relaxations of candidate slabs, 6 runs: from 67 s (at most 96 atoms, 1 face) to 3.5 min (at most 96 atoms, 13 faces) on 16 vCPUs, summing to 12 min.", "Our DFT code, r²SCAN single point, 21 runs (spin-polarised): from 9 s (24 atoms, 36 k-points) to 9.8 min (120 atoms, 6 k-points, cell with vacuum) on 16 vCPUs, summing to 71 min.", "Our DFT code, r²SCAN single point, 2 runs (120 atoms, 30 k-points, spin-polarised, cell with vacuum): 28 to 40 min each on 32 vCPUs.", "Our DFT code, r²SCAN relaxation in a fixed cell, 6 runs (spin-polarised, cell with vacuum): from 1.9 min (48 atoms, 6 k-points, 6 steps) to 4.6 min (120 atoms, 3 k-points, 6 steps) on 16 vCPUs (Intel Xeon), summing to 19 min.", "Our DFT code, r²SCAN single point with band energies, 4 runs (spin-polarised): from 19 s (24 atoms, 36 k-points, bands at 1 k-point) to 18 min (120 atoms, 8 k-points, bands at 17 k-points, cell with vacuum) on 16 vCPUs, summing to 30 min.", "Our DFT code, HSE06 single point with band energies (24 atoms, 36 k-points, bands at 2 k-points, spin-polarised): 10 min on 16 vCPUs (AMD EPYC).", "Our DFT code, HSE06 single point (48 atoms, 4 k-points, spin-polarised, cell with vacuum): 34 min on 16 vCPUs (AMD EPYC).", "Our DFT code, HSE06 single point, 2 runs (72 atoms, 2 k-points, spin-polarised, cell with vacuum): 26 to 45 min each on 32 vCPUs.", "Our DFT code, r²SCAN single point, 2 runs (72 atoms, spin-polarised, cell with vacuum): 10 min (9 k-points) and 15 min (36 k-points) on 16 vCPUs (Intel Xeon).", "Together these used 128 vCPU-hours.", "These runs were for 8 cuts of its faces together."]}}